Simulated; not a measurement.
{"formula": "Li2Fe2Cl7", "space_group": "C2/m", "property": "magnetic ground state among collinear orders", "method": {"name": "r²SCAN+U+rVV10 (U = 2.5 eV on Fe)", "program": "dft", "known_error": "On oxides and halides with a U in our tests, it told rightly whether a magnet has a net moment or is an antiferromagnet in 158 of 184, missed measured ordered moments by 0.3 μB on average, and gave an order to 10 of 11 that really have none. Its competing phases and elements may have used any of our builds. Put on one zero, their energies agreed within 0.13 meV per atom in nine of ten, but about one magnetic run in fifty ended in another state."}, "notes": ["The moments are spins alone, and a site's is that within a sphere whose radius is about 0.4 of its atom's shortest bond.", "A label such as Cl1 counts that element's sites, in the structure's order.", "In our tests on five chlorides and bromides, the gap in r²SCAN with a U was up to 1.5 eV too narrow."], "caution": "Some of these results are doubtful; see the notes after them.", "structure": {"cell": {"a": 6.352, "b": 11.213, "c": 9.445, "beta": 106.05}, "sites": [["Li", "4g", 0, 0.1757, 0], ["Fe", "4i", 0.0871, 0, 0.7549], ["Cl", "2c", 0, 0, 0.5], ["Cl", "4i", 0.2147, 0, 0.1655], ["Cl", "8j", 0.2526, 0.1732, 0.8336]], "relaxed_in": "r²SCAN+U+rVV10 (U = 2.5 eV on Fe)", "starting_structure": "a calculated one from the Alexandria database"}, "values": {"magnetic_order": "antiferromagnetic", "kind_of_order_is_decided_in_this_method": true, "net_moment_μB_per_formula_unit": 0.0, "site_moments_μB": {"Fe": [3.71, -3.71], "Cl1": [0.14, -0.14], "Cl2": [0.1, -0.1], "Cl3": [0.09, -0.09]}, "list_of_orders": [{"order": "the ground state's order (spins opposed in none of the Fe–Fe pairs at 4.63 Å, none at 5.05 Å, none at 5.96 Å and all at 6.44 Å)", "energy_meV_per_magnetic_atom": -1.3}, {"order": "spins opposed in none of the Fe–Fe pairs at 4.63 Å, none at 5.05 Å, all at 5.96 Å and half at 6.44 Å", "energy_meV_per_magnetic_atom": -1.2}, {"order": "spins opposed in none of the Fe–Fe pairs at 4.63 Å, all at 5.05 Å, all at 5.96 Å and all at 6.44 Å", "energy_meV_per_magnetic_atom": -0.6}, {"order": "spins opposed in none of the Fe–Fe pairs at 4.63 Å, all at 5.05 Å, all at 5.96 Å and none at 6.44 Å", "energy_meV_per_magnetic_atom": 0.0}, {"order": "parallel spins", "energy_meV_per_magnetic_atom": 0}, {"order": "spins opposed in all of the Fe–Fe pairs at 4.63 Å, none at 5.05 Å, none at 5.96 Å and none at 6.44 Å", "energy_meV_per_magnetic_atom": 156}]}, "ground_state": {"method": "r²SCAN+U+rVV10", "program": "dft", "energy_above_hull_meV_per_atom": 139}, "notes_on_the_results": {"notes": ["By their coarse meshes of k-points, the list's energies can be several meV off.", "Spins are parallel out to 6.35 Å, and opposed in all of the Fe–Fe pairs at 6.44 Å and in all at 7.20 Å. The spins form alternating (010) layers, 5.6 Å apart. The pairs that Cl bridges at over 140° are Fe–Cl–Fe at 4.63 Å (180°), all parallel.", "This is the lowest state found from 18 collinear starts. The list's distances and energies, per Fe, are from rougher runs with fewer k-points, on the structure relaxed from parallel spins. With the full k-points, and relaxed only where that promised a gain, this state lies 1.4 meV per Fe below parallel spins. Relaxing this order promised next to no gain, so its structure is the one to which the parallel start relaxed. The list leaves out further states, from +0.6 up. In the list, the state at +156 is a metal.", "A run that starts from free atoms' orbitals, with high parallel spins, ends instead in another insulating state. That lies 9 meV per atom above the lowest state that a search of the orbitals finds, with both on a starting guess that a learned potential had relaxed and DFT hadn't."]}}